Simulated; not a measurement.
{"formula": "Ca2HfO4", "space_group": "Pbca", "property": "shifts of the vibrations at Γ with pressure", "method": {"name": "harmonic modes at Γ, from force constants by perturbation theory in r²SCAN, in cells with 2% less and more volume, with the shape and atoms relaxed", "program": "The DFT code, with our own scripts for the modes and their slopes", "known_error": "In our tests on 14 insulators without moments, half of 62 measured slopes, all under 10 cm⁻¹ per GPa, were met within 0.4, and nine in ten within 1.1."}, "notes": ["A Grüneisen parameter is −d ln ν/d ln V, and a slope is that times the frequency over the bulk modulus, both at zero pressure and 0 K.", "In our tests, two codes' Grüneisen parameters differed by up to 0.15 for lines above 170 cm⁻¹, and mostly by up to 0.4 for those from 90 to 150, and none under 90 was compared. For a line near 90 cm⁻¹ that pressure softens fast, they were −5.9 and −4.4.", "Polar modes are taken at their transverse frequencies.", "The values leave out spin–orbit coupling.", "The remaining notes are on the crystal's structure and ground state.", "The gap in r²SCAN is typically 20 to 30% too narrow, by our tests."], "caution": "The crystal's structure or ground state is in some doubt; see the notes after the results.", "structure": {"cell": {"a": 5.639, "b": 5.766, "c": 11.841}, "sites": [["Ca", "8c", 0.0107, 0.0551, 0.3452], ["Hf", "4a", 0, 0, 0], ["O", "8c", 0.0955, 0.0416, 0.8321], ["O", "8c", 0.1971, 0.1989, 0.5337]], "relaxed_in": "r²SCAN", "starting_structure": "a calculated one from the Alexandria database"}, "values": {"highest_mode_slope_cm-1_per_GPa": 5.7, "highest_mode_gruneisen_parameter": 1.03, "least_gruneisen_parameter_of_modes_from_50_cm-1": -0.4, "modes": [{"frequency_cm-1": 66, "symmetry": "B1u", "allowed_in": "infrared", "gruneisen_parameter": -0.4, "slope_cm-1_per_GPa": -0.2, "kinetic_energy_and_motion": "Hf 72%, O 16%"}, {"frequency_cm-1": 71, "symmetry": "Au", "allowed_in": "neither Raman nor infrared", "gruneisen_parameter": 0.4, "slope_cm-1_per_GPa": 0.2, "kinetic_energy_and_motion": "Hf 77%"}, {"frequency_cm-1": 97, "symmetry": "B2u", "allowed_in": "infrared", "gruneisen_parameter": 1.3, "slope_cm-1_per_GPa": 0.9, "kinetic_energy_and_motion": "Hf 54%, Ca 29%, O 17%"}, {"frequency_cm-1": 111, "symmetry": "Au", "allowed_in": "neither Raman nor infrared", "gruneisen_parameter": 1.1, "slope_cm-1_per_GPa": 0.9, "kinetic_energy_and_motion": "Ca 48%, Hf 44%"}, {"frequency_cm-1": 120, "symmetry": "B2u", "allowed_in": "infrared", "gruneisen_parameter": 1.2, "slope_cm-1_per_GPa": 1.0, "kinetic_energy_and_motion": "Hf 73%"}, {"frequency_cm-1": 125, "symmetry": "Ag", "allowed_in": "Raman", "gruneisen_parameter": 1.4, "slope_cm-1_per_GPa": 1.3, "kinetic_energy_and_motion": "Ca 56%, O 44%"}, {"frequency_cm-1": 131, "symmetry": "B3u", "allowed_in": "infrared", "gruneisen_parameter": 0.8, "slope_cm-1_per_GPa": 0.8, "kinetic_energy_and_motion": "Hf 79%, Ca 17%"}, {"frequency_cm-1": 134, "symmetry": "Au", "allowed_in": "neither Raman nor infrared", "gruneisen_parameter": 0.5, "slope_cm-1_per_GPa": 0.5, "kinetic_energy_and_motion": "Hf 82%"}, {"frequency_cm-1": 143, "symmetry": "B1u", "allowed_in": "infrared", "gruneisen_parameter": 1.0, "slope_cm-1_per_GPa": 1.1, "kinetic_energy_and_motion": "Hf 62%, Ca 26%"}, {"frequency_cm-1": 149, "symmetry": "B3u", "allowed_in": "infrared", "gruneisen_parameter": 1.4, "slope_cm-1_per_GPa": 1.5, "kinetic_energy_and_motion": "Hf 63%, Ca 25%"}, {"frequency_cm-1": 155, "symmetry": "B1g", "allowed_in": "Raman", "gruneisen_parameter": 0.8, "slope_cm-1_per_GPa": 0.9, "kinetic_energy_and_motion": "Ca 86%"}, {"frequency_cm-1": 166, "symmetry": "Ag", "allowed_in": "Raman", "gruneisen_parameter": 0.9, "slope_cm-1_per_GPa": 1.1, "kinetic_energy_and_motion": "Ca 75%, O 25%"}, {"frequency_cm-1": 167, "symmetry": "B3u", "allowed_in": "infrared", "gruneisen_parameter": 1.0, "slope_cm-1_per_GPa": 1.2, "kinetic_energy_and_motion": "Ca 56%, Hf 26%, O 18%"}, {"frequency_cm-1": 173, "symmetry": "B2u", "allowed_in": "infrared", "gruneisen_parameter": 1.24, "slope_cm-1_per_GPa": 1.6, "kinetic_energy_and_motion": "Ca 51%, Hf 38%"}, {"frequency_cm-1": 179, "symmetry": "B3g", "allowed_in": "Raman", "gruneisen_parameter": 1.28, "slope_cm-1_per_GPa": 1.7, "kinetic_energy_and_motion": "O 78%, Ca 22%"}, {"frequency_cm-1": 184, "symmetry": "B2g", "allowed_in": "Raman", "gruneisen_parameter": 2.03, "slope_cm-1_per_GPa": 2.7, "kinetic_energy_and_motion": "Ca 76%, O 24%"}, {"frequency_cm-1": 187, "symmetry": "B1u", "allowed_in": "infrared", "gruneisen_parameter": 0.93, "slope_cm-1_per_GPa": 1.3, "kinetic_energy_and_motion": "Ca 47%, Hf 30%, O 23%"}, {"frequency_cm-1": 199, "symmetry": "B3g", "allowed_in": "Raman", "gruneisen_parameter": 0.77, "slope_cm-1_per_GPa": 1.1, "kinetic_energy_and_motion": "Ca 88%"}, {"frequency_cm-1": 202, "symmetry": "Au", "allowed_in": "neither Raman nor infrared", "gruneisen_parameter": 1.82, "slope_cm-1_per_GPa": 2.7, "kinetic_energy_and_motion": "Ca 73%, O 20%"}, {"frequency_cm-1": 208, "symmetry": "B2g", "allowed_in": "Raman", "gruneisen_parameter": 1.49, "slope_cm-1_per_GPa": 2.3, "kinetic_energy_and_motion": "Ca 62%, O 38%"}, {"frequency_cm-1": 210, "symmetry": "Au", "allowed_in": "neither Raman nor infrared", "gruneisen_parameter": 1.06, "slope_cm-1_per_GPa": 1.6, "kinetic_energy_and_motion": "O 52%, Ca 32%, Hf 17%"}, {"frequency_cm-1": 213, "symmetry": "B1u", "allowed_in": "infrared", "gruneisen_parameter": 1.93, "slope_cm-1_per_GPa": 3.0, "kinetic_energy_and_motion": "Ca 71%, O 19%"}, {"frequency_cm-1": 219, "symmetry": "B2u", "allowed_in": "infrared", "gruneisen_parameter": 1.45, "slope_cm-1_per_GPa": 2.3, "kinetic_energy_and_motion": "Ca 49%, O 48%"}, {"frequency_cm-1": 220, "symmetry": "B2g", "allowed_in": "Raman", "gruneisen_parameter": 1.51, "slope_cm-1_per_GPa": 2.4, "kinetic_energy_and_motion": "Ca 96%"}, {"frequency_cm-1": 221, "symmetry": "B3u", "allowed_in": "infrared", "gruneisen_parameter": 1.57, "slope_cm-1_per_GPa": 2.5, "kinetic_energy_and_motion": "Ca 68%, O 20%"}, {"frequency_cm-1": 226, "symmetry": "B1g", "allowed_in": "Raman", "gruneisen_parameter": 2.38, "slope_cm-1_per_GPa": 4.0, "kinetic_energy_and_motion": "O 53%, Ca 47%"}, {"frequency_cm-1": 226, "symmetry": "B3u", "allowed_in": "infrared", "gruneisen_parameter": 1.1, "slope_cm-1_per_GPa": 1.8, "kinetic_energy_and_motion": "O 62%, Hf 31%"}, {"frequency_cm-1": 237, "symmetry": "Ag", "allowed_in": "Raman", "gruneisen_parameter": 1.02, "slope_cm-1_per_GPa": 1.8, "kinetic_energy_and_motion": "O 60%, Ca 40%"}, {"frequency_cm-1": 238, "symmetry": "B3g", "allowed_in": "Raman", "gruneisen_parameter": 1.09, "slope_cm-1_per_GPa": 1.9, "kinetic_energy_and_motion": "Ca 74%, O 26%"}, {"frequency_cm-1": 246, "symmetry": "Au", "allowed_in": "neither Raman nor infrared", "gruneisen_parameter": 0.94, "slope_cm-1_per_GPa": 1.7, "kinetic_energy_and_motion": "O 38%, Ca 34%, Hf 28%"}, {"frequency_cm-1": 246, "symmetry": "Ag", "allowed_in": "Raman", "gruneisen_parameter": 1.27, "slope_cm-1_per_GPa": 2.3, "kinetic_energy_and_motion": "O 51%, Ca 49%"}, {"frequency_cm-1": 251, "symmetry": "B1g", "allowed_in": "Raman", "gruneisen_parameter": 2.25, "slope_cm-1_per_GPa": 4.2, "kinetic_energy_and_motion": "Ca 91%"}, {"frequency_cm-1": 252, "symmetry": "B1u", "allowed_in": "infrared", "gruneisen_parameter": 2.15, "slope_cm-1_per_GPa": 4.0, "kinetic_energy_and_motion": "O 74%, Ca 20%"}, {"frequency_cm-1": 256, "symmetry": "B1g", "allowed_in": "Raman", "gruneisen_parameter": 0.99, "slope_cm-1_per_GPa": 1.9, "kinetic_energy_and_motion": "Ca 53%, O 47%"}, {"frequency_cm-1": 260, "symmetry": "B2u", "allowed_in": "infrared", "gruneisen_parameter": 2.22, "slope_cm-1_per_GPa": 4.2, "kinetic_energy_and_motion": "O 69%, Hf 24%"}, {"frequency_cm-1": 271, "symmetry": "B3g", "allowed_in": "Raman", "gruneisen_parameter": 1.66, "slope_cm-1_per_GPa": 3.3, "kinetic_energy_and_motion": "Ca 80%, O 20%"}, {"frequency_cm-1": 271, "symmetry": "Au", "allowed_in": "neither Raman nor infrared", "gruneisen_parameter": 2.1, "slope_cm-1_per_GPa": 4.2, "kinetic_energy_and_motion": "Ca 66%, Hf 20%"}, {"frequency_cm-1": 272, "symmetry": "B1u", "allowed_in": "infrared", "gruneisen_parameter": 1.24, "slope_cm-1_per_GPa": 2.5, "kinetic_energy_and_motion": "O 50%, Hf 29%, Ca 21%"}, {"frequency_cm-1": 273, "symmetry": "B3u", "allowed_in": "infrared", "gruneisen_parameter": 1.88, "slope_cm-1_per_GPa": 3.8, "kinetic_energy_and_motion": "O 51%, Ca 40%"}, {"frequency_cm-1": 273, "symmetry": "B2g", "allowed_in": "Raman", "gruneisen_parameter": 1.89, "slope_cm-1_per_GPa": 3.8, "kinetic_energy_and_motion": "Ca 58%, O 42%"}, {"frequency_cm-1": 275, "symmetry": "B2u", "allowed_in": "infrared", "gruneisen_parameter": 1.45, "slope_cm-1_per_GPa": 2.9, "kinetic_energy_and_motion": "Ca 67%, Hf 28%"}, {"frequency_cm-1": 284, "symmetry": "B2u", "allowed_in": "infrared", "gruneisen_parameter": 1.64, "slope_cm-1_per_GPa": 3.4, "kinetic_energy_and_motion": "O 50%, Ca 44%"}, {"frequency_cm-1": 301, "symmetry": "B3g", "allowed_in": "Raman", "gruneisen_parameter": 1.54, "slope_cm-1_per_GPa": 3.4, "kinetic_energy_and_motion": "O 84%, Ca 16%"}, {"frequency_cm-1": 303, "symmetry": "B1u", "allowed_in": "infrared", "gruneisen_parameter": 1.84, "slope_cm-1_per_GPa": 4.1, "kinetic_energy_and_motion": "Ca 55%, O 28%, Hf 17%"}, {"frequency_cm-1": 303, "symmetry": "Au", "allowed_in": "neither Raman nor infrared", "gruneisen_parameter": 1.07, "slope_cm-1_per_GPa": 2.4, "kinetic_energy_and_motion": "O 81%, Hf 17%"}, {"frequency_cm-1": 309, "symmetry": "Ag", "allowed_in": "Raman", "gruneisen_parameter": 2.02, "slope_cm-1_per_GPa": 4.6, "kinetic_energy_and_motion": "O 60%, Ca 40%"}, {"frequency_cm-1": 321, "symmetry": "B3u", "allowed_in": "infrared", "gruneisen_parameter": 1.9, "slope_cm-1_per_GPa": 4.5, "kinetic_energy_and_motion": "O 70%, Ca 27%"}, {"frequency_cm-1": 333, "symmetry": "B3u", "allowed_in": "infrared", "gruneisen_parameter": 1.87, "slope_cm-1_per_GPa": 4.6, "kinetic_energy_and_motion": "O 69%, Ca 18%"}, {"frequency_cm-1": 335, "symmetry": "Ag", "allowed_in": "Raman", "gruneisen_parameter": 2.4, "slope_cm-1_per_GPa": 5.9, "kinetic_energy_and_motion": "O 62%, Ca 38%"}, {"frequency_cm-1": 336, "symmetry": "Au", "allowed_in": "neither Raman nor infrared", "gruneisen_parameter": 1.91, "slope_cm-1_per_GPa": 4.7, "kinetic_energy_and_motion": "O 80%"}, {"frequency_cm-1": 338, "symmetry": "B3g", "allowed_in": "Raman", "gruneisen_parameter": 2.11, "slope_cm-1_per_GPa": 5.2, "kinetic_energy_and_motion": "O 94%"}, {"frequency_cm-1": 340, "symmetry": "B1g", "allowed_in": "Raman", "gruneisen_parameter": 1.52, "slope_cm-1_per_GPa": 3.8, "kinetic_energy_and_motion": "O 82%, Ca 18%"}, {"frequency_cm-1": 340, "symmetry": "B2u", "allowed_in": "infrared", "gruneisen_parameter": 1.6, "slope_cm-1_per_GPa": 4.0, "kinetic_energy_and_motion": "O 89%"}, {"frequency_cm-1": 347, "symmetry": "B2g", "allowed_in": "Raman", "gruneisen_parameter": 1.01, "slope_cm-1_per_GPa": 2.6, "kinetic_energy_and_motion": "O 98%"}, {"frequency_cm-1": 360, "symmetry": "B1u", "allowed_in": "infrared", "gruneisen_parameter": 1.74, "slope_cm-1_per_GPa": 4.6, "kinetic_energy_and_motion": "O 82%"}, {"frequency_cm-1": 390, "symmetry": "Au", "allowed_in": "neither Raman nor infrared", "gruneisen_parameter": 1.53, "slope_cm-1_per_GPa": 4.4, "kinetic_energy_and_motion": "O 95%"}, {"frequency_cm-1": 394, "symmetry": "B3u", "allowed_in": "infrared", "gruneisen_parameter": 0.88, "slope_cm-1_per_GPa": 2.6, "kinetic_energy_and_motion": "O 80%"}, {"frequency_cm-1": 397, "symmetry": "B1u", "allowed_in": "infrared", "gruneisen_parameter": 1.01, "slope_cm-1_per_GPa": 2.9, "kinetic_energy_and_motion": "O 81%"}, {"frequency_cm-1": 405, "symmetry": "Ag", "allowed_in": "Raman", "gruneisen_parameter": 1.06, "slope_cm-1_per_GPa": 3.1, "kinetic_energy_and_motion": "O 98%"}, {"frequency_cm-1": 411, "symmetry": "B2g", "allowed_in": "Raman", "gruneisen_parameter": 1.21, "slope_cm-1_per_GPa": 3.7, "kinetic_energy_and_motion": "O 96%"}, {"frequency_cm-1": 424, "symmetry": "B1g", "allowed_in": "Raman", "gruneisen_parameter": 0.81, "slope_cm-1_per_GPa": 2.5, "kinetic_energy_and_motion": "O 96%"}, {"frequency_cm-1": 433, "symmetry": "B3g", "allowed_in": "Raman", "gruneisen_parameter": 0.92, "slope_cm-1_per_GPa": 2.9, "kinetic_energy_and_motion": "O 97%"}, {"frequency_cm-1": 438, "symmetry": "B2u", "allowed_in": "infrared", "gruneisen_parameter": 1.18, "slope_cm-1_per_GPa": 3.8, "kinetic_energy_and_motion": "O 91%"}, {"frequency_cm-1": 455, "symmetry": "B1g", "allowed_in": "Raman", "gruneisen_parameter": 1.06, "slope_cm-1_per_GPa": 3.5, "kinetic_energy_and_motion": "O 100%"}, {"frequency_cm-1": 460, "symmetry": "B2g", "allowed_in": "Raman", "gruneisen_parameter": 1.09, "slope_cm-1_per_GPa": 3.7, "kinetic_energy_and_motion": "O 100%"}, {"frequency_cm-1": 470, "symmetry": "Au", "allowed_in": "neither Raman nor infrared", "gruneisen_parameter": 1.67, "slope_cm-1_per_GPa": 5.8, "kinetic_energy_and_motion": "O 94%; stretches Hf–O"}, {"frequency_cm-1": 487, "symmetry": "B3u", "allowed_in": "infrared", "gruneisen_parameter": 1.68, "slope_cm-1_per_GPa": 6.0, "kinetic_energy_and_motion": "O 96%; stretches Hf–O"}, {"frequency_cm-1": 490, "symmetry": "B1u", "allowed_in": "infrared", "gruneisen_parameter": 1.41, "slope_cm-1_per_GPa": 5.1, "kinetic_energy_and_motion": "O 97%; stretches Hf–O"}, {"frequency_cm-1": 503, "symmetry": "B2u", "allowed_in": "infrared", "gruneisen_parameter": 1.55, "slope_cm-1_per_GPa": 5.7, "kinetic_energy_and_motion": "O 99%; stretches Hf–O"}, {"frequency_cm-1": 516, "symmetry": "B1u", "allowed_in": "infrared", "gruneisen_parameter": 1.47, "slope_cm-1_per_GPa": 5.6, "kinetic_energy_and_motion": "O 97%; stretches Hf–O"}, {"frequency_cm-1": 527, "symmetry": "Au", "allowed_in": "neither Raman nor infrared", "gruneisen_parameter": 1.5, "slope_cm-1_per_GPa": 5.8, "kinetic_energy_and_motion": "O 99%; stretches Hf–O"}, {"frequency_cm-1": 530, "symmetry": "B3u", "allowed_in": "infrared", "gruneisen_parameter": 1.5, "slope_cm-1_per_GPa": 5.8, "kinetic_energy_and_motion": "O 99%; stretches Hf–O"}, {"frequency_cm-1": 531, "symmetry": "B2g", "allowed_in": "Raman", "gruneisen_parameter": 1.42, "slope_cm-1_per_GPa": 5.5, "kinetic_energy_and_motion": "O 98%; stretches Hf–O"}, {"frequency_cm-1": 541, "symmetry": "B1g", "allowed_in": "Raman", "gruneisen_parameter": 1.46, "slope_cm-1_per_GPa": 5.8, "kinetic_energy_and_motion": "O 98%; stretches Hf–O"}, {"frequency_cm-1": 571, "symmetry": "Ag", "allowed_in": "Raman", "gruneisen_parameter": 1.66, "slope_cm-1_per_GPa": 7.0, "kinetic_energy_and_motion": "O 100%; stretches Hf–O"}, {"frequency_cm-1": 572, "symmetry": "B3g", "allowed_in": "Raman", "gruneisen_parameter": 1.66, "slope_cm-1_per_GPa": 7.0, "kinetic_energy_and_motion": "O 100%; stretches Hf–O"}, {"frequency_cm-1": 593, "symmetry": "B2u", "allowed_in": "infrared", "gruneisen_parameter": 0.9, "slope_cm-1_per_GPa": 3.9, "kinetic_energy_and_motion": "O 88%; stretches Hf–O"}, {"frequency_cm-1": 611, "symmetry": "Ag", "allowed_in": "Raman", "gruneisen_parameter": 0.98, "slope_cm-1_per_GPa": 4.4, "kinetic_energy_and_motion": "O 100%; stretches Hf–O"}, {"frequency_cm-1": 686, "symmetry": "B3g", "allowed_in": "Raman", "gruneisen_parameter": 1.05, "slope_cm-1_per_GPa": 5.3, "kinetic_energy_and_motion": "O 90%; stretches Hf–O"}, {"frequency_cm-1": 758, "symmetry": "B2g", "allowed_in": "Raman", "gruneisen_parameter": 1.02, "slope_cm-1_per_GPa": 5.7, "kinetic_energy_and_motion": "O 100%; stretches Hf–O"}, {"frequency_cm-1": 758, "symmetry": "B1g", "allowed_in": "Raman", "gruneisen_parameter": 1.03, "slope_cm-1_per_GPa": 5.7, "kinetic_energy_and_motion": "O 100%; stretches Hf–O"}], "bulk_modulus_GPa": 136, "percent_change_of_axes_for_1_percent_of_volume": {"a": 0.37, "b": 0.24, "c": 0.39}}, "ground_state": {"method": "r²SCAN", "program": "dft", "energy_above_hull_meV_per_atom": 37, "magnetic_order": "none"}, "notes_on_the_results": {"notes": ["A separate calculation of its harmonic spectrum, by frozen waves, found no imaginary mode at its own wavevectors.", "The remaining notes are on the crystal's structure and ground state.", "Another structure of this formula, one from the Materials Project in space group Pbam, lies 34 meV per atom below the crystal."]}, "run_times": {"this_property": ["r²SCAN relaxation in a fixed cell, 6 runs (28 atoms, 100 k-points): from 13 s (2 steps) to 46 s (5 steps) on 16 vCPUs, summing to 2.4 min.", "r²SCAN DFPT Γ-point phonons with their ground state, 3 runs (28 atoms, 24 k-points): 69 s to 1.9 min each on 16 vCPUs (Intel Xeon), summing to 4.4 min.", "Together these used 1.8 vCPU-hours."]}}